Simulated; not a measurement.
{"formula": "Bi12SiO20", "space_group": "I23", "property": "relaxed structure and ground state", "method": {"name": "PBEsol", "program": "VASP 6.6.1", "in_general": "The crystal is relaxed with density functional theory in VASP, a plane-wave PAW code, using PBEsol, a GGA functional, with spin. DFT starts from a learned potential's guess (PET-MAD or PET-OMat) where that lies near the starting structure, and from the starting structure too where the guess goes far. A few collinear magnetic orders are tried wherever a moment survives, and the relaxation keeps the starting symmetry unless such an order lowers it. All this is at 0 K, for perfectly ordered crystals, without zero-point energy, spin–orbit coupling, a Hubbard U or long-range dispersion forces. VASP gives the energies, forces and stresses, and our own optimiser moves the atoms and the cell, with the stress corrected for the finite cutoff.", "caveats": ["Spin–orbit coupling, which is left out, may narrow this gap. In our tests on 266 insulators with bismuth, pooled over methods from PBE and r²SCAN to hybrids and G₀W₀, it took 0.45 eV off the gap in the median, and up to 1.7."]}, "structure": {"cell": {"a": 10.077}, "sites": [["Bi", "24f", 0.0148, 0.1753, 0.3184], ["Si", "2a", 0, 0, 0], ["O", "8c", 0.1986, 0.1986, 0.1986], ["O", "8c", 0.4049, 0.4049, 0.4049], ["O", "24f", 0.0117, 0.368, 0.7549]], "relaxed_in": "PBEsol", "starting_structure": "a measured one from the Crystallography Open Database", "before_relaxation": {"space_group": "I23", "cell": {"a": 10.104}, "sites": [["Bi", "24f", 0.0159, 0.1757, 0.3173], ["Si", "2a", 0, 0, 0], ["O", "8c", 0.1965, 0.1965, 0.1965], ["O", "8c", 0.406, 0.406, 0.406], ["O", "24f", 0.0147, 0.3655, 0.7528]]}}, "values": {"volume_Å3_per_atom": 15.5, "density_g_per_cm3": 9.27, "formation_energy_eV_per_atom": -1.413, "band_gap_eV": 2.36, "least_direct_gap_eV": 2.67, "magnetic_order": "none"}, "measured": ["Measured at an unlisted temperature: a = 10.104 Å (Appl. Phys. A 74, S1016, 2002; COD 1533225). The relaxed volume is 0.8% smaller. In the measured cell, the relaxed fractional coordinates put every atom within 0.05 Å of its measured place."], "notes_on_the_results": {"notes": ["Relaxed Bi₁₂SiO₂₀: space group I23, 33 atoms in the primitive cell, 15.50 Å³ per atom, 9.27 g/cm³", "Neighbours: Bi has 6 O (3 at 2.10 to 2.23, 2 at 2.57 to 2.63 and 1 at 3.03 Å) [1 more O at 3.13 Å]. Si has 4 O at 1.66 Å [SiO₄ tetrahedron]. O1 has 3 Bi at 2.22 Å. O2 has 1 Si at 1.66 Å and 3 Bi at 2.63 Å. O3 has 4 Bi (2 at 2.10 to 2.23, 1 at 2.57 and 1 at 3.03 Å, the nearest two 118° apart). The shortest Bi–Bi distance is 3.55 Å and Bi–Si 3.67 Å.", "Formation energy: −1.413 eV per atom, from rhombohedral Bi (space group R-3m), Si (space group Fd-3m) and O₂ molecules.", "Magnetism: no moments survive from a start with parallel spins.", "Band gap (PBEsol): 2.36 eV, indirect, from Γ to H. The least direct gap is 2.67 eV, at a point near k = (0.6, 0, 0). Spin–orbit coupling, which is left out, may narrow this gap. In our tests on 266 insulators with bismuth, pooled over methods from PBE and r²SCAN to hybrids and G₀W₀, it took 0.45 eV off the gap in the median, and up to 1.7. Here k is in the reciprocal axes of the conventional cell."]}, "run_times": {"this_calculation": ["The learned potential PET-MAD, first guess at the structure, which DFT may not use (33 atoms): 16 s on 4 vCPUs (AMD EPYC).", "VASP, PBEsol single point (33 atoms, 3×3×3 k-mesh, spin-polarised, light settings): 2.8 min on 32 vCPUs (AMD EPYC).", "The learned potential PET-OMat, finite-difference Hessian to precondition DFT's relaxation, 2 runs (33 atoms): 8 to 9 s each on 4 vCPUs (AMD EPYC).", "VASP, PBEsol relaxation, 2 runs (33 atoms, 5 steps): 6.8 min (3×3×3 k-mesh) and 8.0 min (4×4×4 k-mesh) on 32 vCPUs (AMD EPYC).", "VASP, PBEsol single point with band energies (33 atoms, 3×3×3 k-mesh, bands at 71 k-points): 15 min on 32 vCPUs (AMD EPYC).", "Together these used 17 vCPU-hours."]}}